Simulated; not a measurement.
{"property": "capture of carriers at a defect's level", "host": "silicon", "formula": "Si", "space_group": "Fd-3m", "defect": "C on a site of Si next to a vacancy of Si", "symbol": "C_Si–v_Si", "level": "(-1/-2)", "series": ["Capture at the levels of C_Si–v_Si in silicon", "Capture at the (-1/-2) level of C_Si in silicon, alone and with a neighbouring defect", "Capture at the (-1/-2) level of v_Si in silicon, alone and with a neighbouring defect"], "method": "Every value is calculated by DFT, and not measured, in our plane-wave PAW DFT code. Each is under its method's name: the screened hybrid HSE06; DD-r²SCAN, which is r²SCAN with a share of 1/ε∞ = 0.089 of unscreened exact exchange; the middle-range hybrid HISS; or plain r²SCAN, whose gap is too narrow. The cell has 216 sites, on r²SCAN's lattice, with a shifted 2×2×2 k-mesh and smooth cutoffs centred on 390 eV (HSE06, DD-r²SCAN, HISS and r²SCAN). Each charge's start came from a search of many sites, shapes and spins in r²SCAN and HSE06, on an earlier build. HSE06 relaxed those starts. To find two states that a downhill path joins, one charge's structure is then given the other charge and relaxed. Each method relaxed both states at those spins, and followed each along the line through the minima, with closed shells kept unpolarised. Lower electronic states were searched for at both minima's structures, and not at the other points. The points take a looser SCF tolerance than the default, which moved a test's energy by under 0.2 meV. Where the carrier leaves its orbital on the defect, the difference of the two curves is extended as a straight line. Levels have Kumagai and Oba's correction (Phys. Rev. B 89, 195205), and count from that method's own band edges. Cross-sections follow Alkauskas, Yan and Van de Walle (Phys. Rev. B 90, 075202), on each method's anharmonic curves. All take HSE06's electron–phonon coupling with the bands within 26 meV of the edge, uncorrected for the cell's charge, and a point charge's Sommerfeld factor at HSE06's harmonic mean mass. That analysis is by our own code. There is no spin–orbit coupling, dispersion term, vibrational entropy or narrowing of the gap by vibrations.", "lab_check": {"result": "This kind missed most of the marks that were set before it was compared with measurements. Only its levels passed. The figures are HSE06's, mostly for Si, Ge and GaN, and no gate oxide or silicon nitride was checked.", "levels": "Passed in HSE06 and DD-r²SCAN, and missed in the other two. 55 of 57 were found, and missed by 0.13 eV on average (10% of the gap), and by up to 0.67. DD-r²SCAN's missed by 0.13, HISS's by 0.18 and r²SCAN's by 0.28. Differences within a host missed by 0.14 eV, which is 90% of their mean size, though those over 0.2 eV had the right sign in 93% of pairs. The only three in oxides (Ga₂O₃ and ZnO) were all about 0.4 eV too shallow (34 to 71% of their depth). HSE06's gaps of GaN and AlN are 8% too narrow, and the other hybrids' 5 to 16% too wide. Oxides' gaps may be further off.", "relaxation_energies": "Missed. 20 were too large by 0.17 eV on average (53% of the measured mean), as an offset and not a factor, and the other hybrids' were larger still. In GaN about 0.07 eV of that comes from how the measured ones are defined. Changes within a host were good to 28%, and those over 0.1 eV had the right sign in 96% of pairs. Ten phonon energies were 37% too low, largely as they leave out the ions beyond the cell.", "light": "Missed. All 16 energies were too low, by 0.45 eV on average (17%; DD-r²SCAN's missed by 12% and HISS's by 11%) and by up to 1.3 in ZnO, though changes over 0.2 eV within a host all had the right sign. Ten widths in GaN were within 11% on average, but their order was unreliable.", "cross_sections": "Missed badly. 30 of 44 got a value. The 16 that release under three times their relaxation energy were off by a median factor of 10, and by up to 10⁵. The other 14 were off by a median factor of about 6,000, and by up to 10¹⁰ or more, nearly all too low, as were all 7 at attractive centres.", "barriers": "Missed. The cross-sections' own had a value for only 11, which missed by 0.02 eV on average, or as much as their size. Of the 16 classical barriers on the curves, 8 were under 0.1 eV, and the rest were 0.12 to 2.3 eV. So a high barrier or a small cross-section here doesn't show that the real capture is slow."}, "known_error": "A random sample, of 69 levels of 25 defects, was repeated in HSE06 in a cell about twice as large, at one k-point. In gaps over 2 eV the levels moved by 0.3% of the gap on average, the relaxation energies by 1.5% of their mean and the barriers by 5% of theirs. In narrower gaps those were 1.3%, 7% and 27%, the last mostly in a few cases. Cross-sections typically moved under twofold, but at worst by over 10⁵ (in Ge). By the later, fuller set of those repeats, about one in nine distances between the minima, and one in seven Huang–Rhys factors, moved by 10% or more. Searching 26 crossings in all coordinates changed their barriers by about 20% of their mean, and lowered 5 by over 0.1 eV. In a small cell, VASP's HSE06 repeated 172 sums of the two relaxation energies to 0.3% of their mean in the wider gaps, and to 0.5% in the narrower. In one more it ended in another electronic state, and was 55% higher. A barrier that rests on an extended curve is rough. Searching 61 defects again, with three times the random moves, found a lower state at 7 of their 183 stable charges (4%).", "definitions": "Q is the mass-weighted distance along the straight line from the higher charge's minimum (x = 0) to the lower's (x = 1). A charge's relaxation energy is its energy at the other's structure above its own minimum. Its phonon energy is from the cell's curvature along Q about that minimum, and its Huang–Rhys factor counts the phonons in its relaxation. A barrier on the curves is the least classical energy at which the two states meet, with the carrier at its band's edge. Tunnelling or a crossing off the line can make a real activation energy far lower, and a repulsive centre's field adds to it. Marcus's is (released − λ)²/4λ, for the mean relaxation energy λ, where the two are within twofold. A capture is inverted if it releases more than the final charge's relaxation energy. Light's energies are vertical ones, between the level and that band's edge. They're given where they lie in the gap and both charges keep the carrier on the defect, and don't show that it glows. A width is at half height, for a Gaussian. It takes one vibration along the line for all those in the cell, and so is narrower than they would give wherever soft and stiff ones both take part. A cross-section is for direct capture by many phonons alone, into one final structure, and is the coefficient over √(3kT/m), with the density-of-states mass. It leaves out capture through excited or hydrogen-like states, other vibrations, Auger capture and light, so a real one can be far larger. The carrier is taken to be in its band, though many oxides trap holes by themselves. A host's atom between the sites, with an empty site beside it, has sometimes just swung aside by about 1 Å, with its bonds whole. A small v is a vacancy.", "notes_with_values_in_HSE06_unless_they_name_another_method": ["Some of these results are doubtful; see the notes after them."], "band_gap_eV": {"HSE06": 1.14, "DD-r²SCAN": 1.15, "HISS": 1.42, "r²SCAN": 0.77}, "level_above_valence_band_eV": {"HSE06": 1.02, "DD-r²SCAN": 1.03, "HISS": 1.38, "r²SCAN": 0.79}, "distance_between_the_minima_u½Å": {"HSE06": 4.23, "DD-r²SCAN": 4.14, "HISS": 4.27, "r²SCAN": 4.0}, "longest_move_of_an_atom_Å": {"HSE06": 0.43, "DD-r²SCAN": 0.42, "HISS": 0.45, "r²SCAN": 0.4}, "states": [{"charge": -1, "net_spin_μB": 1, "structure_in_HSE06": "One C lies 0.49 Å from a 4-fold site of Si, with 3 Si at 1.86 Å. A 4-fold site of Si is empty, 2.85 Å from the C.", "relaxation_energy_eV": {"HSE06": 0.28, "DD-r²SCAN": 0.29, "HISS": 0.41, "r²SCAN": 0.19}, "phonon_energy_meV": {"HSE06": 16, "DD-r²SCAN": 16, "HISS": 18, "r²SCAN": 15}, "Huang_Rhys_factor": {"HSE06": 17.0, "DD-r²SCAN": 17.0, "HISS": 22.0, "r²SCAN": 12.0}}, {"charge": -2, "net_spin_μB": 0, "structure_in_HSE06": "One C lies 0.49 Å from a 4-fold site of Si, with 3 Si at 1.86 Å. A 4-fold site of Si is empty, 2.85 Å from the C.", "relaxation_energy_eV": {"HSE06": 0.29, "DD-r²SCAN": 0.29, "HISS": 0.26, "r²SCAN": 0.25}, "phonon_energy_meV": {"HSE06": 17, "DD-r²SCAN": 16, "HISS": 15, "r²SCAN": 16}, "Huang_Rhys_factor": {"HSE06": 17.0, "DD-r²SCAN": 18.0, "HISS": 17.0, "r²SCAN": 16.0}}], "electron_capture": {"reaction": "C_Si–v_Si(-1) + e⁻ → C_Si–v_Si(-2)", "centre": "repulsive", "energy_released_eV": {"HSE06": 0.12, "DD-r²SCAN": 0.11, "HISS": 0.04, "r²SCAN": -0.01}, "barrier_on_the_curves_eV": {"HSE06": 0.05, "DD-r²SCAN": 0.05, "HISS": 0.09, "r²SCAN": 0.09}, "Marcus's_barrier_eV": {"HSE06": 0.02, "DD-r²SCAN": 0.03, "HISS": 0.06, "r²SCAN": 0.06}, "absorbed_light_that_frees_the_carrier_eV": {"HSE06": 0.41, "DD-r²SCAN": 0.4, "HISS": 0.45, "r²SCAN": 0.18}, "direct_multiphonon_cross_section_at_300_K_cm²": {"HSE06": 1.3e-16, "DD-r²SCAN": 1e-16, "HISS": 2.3e-17, "r²SCAN": 9e-18}, "its_range_among_the_hybrids_in_decades": 0.8, "in_HSE06": {"coupling_eV_per_u½Å": 0.017, "coupling_taken_at": "C_Si–v_Si(-2)", "Sommerfeld_factor_at_300_K": 0.034, "coefficient_at_300_K_cm³_per_s": 2.6e-09, "cross_section_cm²": {"150 K": 1.4e-17, "450 K": 2.6e-16}, "its_activation_energy_near_300_K_eV": 0.06}}, "hole_capture": {"reaction": "C_Si–v_Si(-2) + h⁺ → C_Si–v_Si(-1)", "centre": "attractive", "energy_released_eV": {"HSE06": 1.02, "DD-r²SCAN": 1.03, "HISS": 1.38, "r²SCAN": 0.79}, "barrier_on_the_curves_eV": {"HSE06": "not found, as too few points count", "DD-r²SCAN": "not found, as too few points count", "HISS": "not found, as the level stops moving", "r²SCAN": "not found, as the level stops moving"}, "Marcus's_barrier_eV": {"HSE06": 0.47, "DD-r²SCAN": 0.49, "HISS": 0.81, "r²SCAN": 0.36}, "emitted_light_eV": {"HSE06": 0.73, "DD-r²SCAN": 0.75, "HISS": 0.97, "r²SCAN": 0.59}, "its_width_at_0_K_eV": {"HSE06": 0.07, "DD-r²SCAN": 0.08, "HISS": 0.1, "r²SCAN": 0.04}, "no_cross_section": "The curves give none."}, "agreement_between_methods": {"the_level_lies": {"in the gap's upper half": "HSE06, DD-r²SCAN and HISS", "outside the gap": "r²SCAN"}, "the_electron's_capture_is": {"not inverted": "HSE06, DD-r²SCAN, HISS and r²SCAN"}, "the_hole's_capture_is": {"inverted": "HSE06, DD-r²SCAN, HISS and r²SCAN"}, "range_of_λ_among_the_hybrids_as_percent_of_its_mean": 17}, "atoms_in_HSE06": {"orbital_that_takes_the_carrier": "By Löwdin's projections at x = 0.5 and one k-point, which can make like atoms differ, it has 40% on Si6 (mostly p) and 12% on Si4 (mostly p), and 12% on the half of the atoms that is furthest from the defect.", "bonds_and_near_distances_that_change_most_Å_from_-1_to_-2": ["Si5–Si6 3.651 → 2.825", "Si6–C1 4.327 → 4.129", "Si5–C1 4.088 → 3.897", "Si5–Si9 2.378 → 2.525", "Si6–Si11 2.337 → 2.450", "Si13–Si11 2.365 → 2.416", "Si12–Si9 2.381 → 2.430", "Si8–Si4 2.491 → 2.451", "Si5–Si10 2.368 → 2.403"], "shortest_distances_between_a_vacancy's_neighbours_Å": ["Si–Si 2.88 → 2.82 (3.85 in the perfect crystal)", "Si–Si 3.65 → 2.82 (3.85 in the perfect crystal)", "Si–Si 3.65 → 3.55 (3.85 in the perfect crystal)", "Si–C 4.09 → 3.90 (3.85 in the perfect crystal)", "Si–C 4.09 → 4.13 (3.85 in the perfect crystal)", "Si–C 4.33 → 4.13 (3.85 in the perfect crystal)"], "columns": "atom | place at x = 0, in Å from the defect's middle | move to x = 1, in Å | moments at x = 0 and 1, in μB", "nearest_atoms": ["C1 | 0.82 -0.82 0.82 | 0.00 -0.01 0.00 | 0.01 0.00", "Si1 | -0.50 -1.74 1.76 | -0.01 0.00 -0.01 | 0.00 0.00", "Si2 | 1.74 0.50 1.76 | 0.01 -0.01 -0.01 | 0.00 0.00", "Si3 | 1.75 -1.75 -0.51 | 0.00 0.01 -0.01 | 0.00 0.00", "Si4 | 0.17 1.87 -2.19 | 0.10 0.03 -0.05 | 0.03 0.00", "Si5 | -1.87 -0.17 -2.19 | 0.01 0.25 0.33 | 0.03 0.00", "Si6 | -2.23 2.23 0.54 | 0.00 -0.34 -0.26 | 0.47 0.00", "Si7 | -3.32 -1.69 -0.84 | -0.04 0.02 0.02 | 0.01 0.00", "Si8 | 1.69 3.32 -0.84 | 0.04 0.02 -0.05 | 0.01 0.00", "Si9 | -0.78 -1.83 -3.51 | -0.04 0.16 0.15 | 0.02 0.00", "Si10 | -3.49 0.88 -3.55 | 0.04 0.03 0.10 | 0.00 0.00", "Si11 | -0.83 3.51 1.90 | -0.06 -0.17 -0.17 | 0.04 0.00", "Si12 | -2.16 -3.21 -4.87 | 0.03 0.07 0.08 | 0.01 0.00", "Si13 | -2.18 4.89 3.26 | 0.01 -0.10 -0.10 | 0.04 0.00"]}, "curves_in_HSE06": {"columns": "x | Q in u½Å | the cell's energy in eV above its own minimum, of C_Si–v_Si(-1) | of C_Si–v_Si(-2). Brackets mark a point that the curve leaves out, as one charge's electrons are changing their state there or before it, and a dash one that wasn't obtained.", "points": ["-1.83 | -7.76 | 2.595 | (3.072)", "-1.37 | -5.79 | 1.405 | (1.849)", "-0.93 | -3.93 | 0.617 | 1.025", "-0.54 | -2.30 | 0.199 | 0.573", "0.00 | 0.00 | 0.000 | 0.285", "0.25 | 1.06 | 0.032 | 0.191", "0.50 | 2.12 | 0.108 | 0.101", "0.75 | 3.17 | 0.197 | 0.031", "1.00 | 4.23 | 0.285 | 0.000", "1.57 | 6.65 | (0.712) | 0.384", "1.68 | 7.11 | – | 0.623", "1.90 | 8.05 | – | 1.479", "2.08 | 8.80 | – | 2.702"]}, "host_crystal": {"primitive_cell_Å": ["0.0000 2.7221 -2.7221", "-2.7221 -2.7221 0.0000", "0.0000 2.7221 2.7221"], "supercell_matrix": [[-3, -6, -3], [-3, 0, 3], [-3, 0, -3]], "nearest_image_Å": 16.3, "means_over_directions_in_HSE06": {"optical_permittivity": 11.22, "static_permittivity": 11.2}, "masses_of_one_band_and_valley_in_HSE06": {"electron": {"density_of_states": 0.32, "harmonic_mean": 0.26}, "hole": {"density_of_states": 0.57, "harmonic_mean": 0.22}}}, "notes_on_the_results": {"notes_with_values_in_HSE06_unless_they_name_another_method": ["In the search for starts C_Si–v_Si(-2) had another spin within 0.1 eV, so its spin is undecided.", "At the other charge's structure C_Si–v_Si(-2) has a lower electronic state than the one whose values are given: by 0.08 eV in DD-r²SCAN (net spin 2 μB).", "In HISS and r²SCAN the level stops moving along the line before it reaches the valence band. An excited state, which an extended curve may follow, or other motions could still take it there, so this doesn't show that holes are captured slowly.", "In HISS and r²SCAN the carrier moves to other atoms on the way to the valence band, and the curves follow it. Its first orbital might still reach the band.", "In r²SCAN the level lies outside the gap, so one of the two charges would give up its carrier to a band."]}, "run_times": ["HSE06 relaxation and search for lower electronic states in our DFT code, 3 runs (215 atoms): 37 to 73 s each on one H200.", "HSE06 in our DFT code: both charges' relaxations, the points of both curves, and the searches for lower electronic states (215 atoms): 339 s on one H200.", "HSE06 relaxation of the perfect supercell, and band edges in the primitive cell, in our DFT code (216 atoms): 16 s on one H200.", "HSE06 electron–phonon couplings with the band edges in our DFT code (215 atoms): 296 s on one H200.", "DD-r²SCAN in our DFT code: both charges' relaxations, the points of both curves, and the searches for lower electronic states (215 atoms): 550 s on one H200.", "DD-r²SCAN relaxation of the perfect supercell, and band edges in the primitive cell, in our DFT code (216 atoms): 20 s on one H200.", "HISS in our DFT code: both charges' relaxations, the points of both curves, and the searches for lower electronic states (215 atoms): 379 s on one H200.", "HISS relaxation of the perfect supercell, and band edges in the primitive cell, in our DFT code (216 atoms): 29 s on one H200.", "r²SCAN in our DFT code: both charges' relaxations, the points of both curves, and the searches for lower electronic states (215 atoms): 3,237 s on 32 vCPUs (AMD EPYC).", "r²SCAN relaxation of the perfect supercell, and band edges in the primitive cell, in our DFT code (216 atoms): 44 s on 32 vCPUs (AMD EPYC)."]}